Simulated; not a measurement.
{"formula": "Ta3N5", "space_group": "Cmcm", "property": "the gap in a hybrid whose share of exact exchange follows the crystal's screening", "method": {"name": "a dielectric-dependent hybrid, starting from the crystal as relaxed in r²SCAN", "program": "dft", "run_in": "DD-r²SCANH with spin–orbit coupling", "in_general": "DD-r²SCANH is r²SCAN with a share 1/ε∞ of exact exchange at every range. Elements beyond Ni bring spin–orbit coupling, except beside some lanthanides. Zero-point motion, narrowing wide gaps by up to 1 eV, is omitted. Allowing for both, over 39 solids (Riemelmoser et al., 2026, Nat. Commun. 17, 8323) its mean error was 0.1 eV for gaps under 4.5 eV and 0.4 above. HSE06 rivals it only below 2 eV. The DFT code gives the permittivity and the levels, and our own scripts find the band edges among them.", "caveats": ["This hybrid has no fitted number, but its authors chose r²SCAN as its base by agreement with measured band gaps, and this crystal may have been among those compared."]}, "notes": ["The DFT code calculated the crystal as relaxed in r²SCAN, with no atom moved, in the dielectric-dependent hybrid DD-r²SCANH, which here is r²SCAN with 10.6% exact exchange at every range."], "values": {"band_gap_by_DD-r²SCANH_in_eV": 2.27, "excess_of_the_least_direct_gap_over_the_band_gap_by_DD-r²SCANH_in_eV": 0.21, "electronic_permittivity_by_r²SCAN": 9.44}, "structure": {"cell": {"a": 3.873, "b": 10.261, "c": 10.296}, "sites": [["Ta", "4c", 0, 0.1968, 0.25], ["Ta", "8f", 0, 0.1333, 0.56], ["N", "4c", 0, 0.763, 0.25], ["N", "8f", 0, 0.047, 0.1188], ["N", "8f", 0, 0.3079, 0.0741]], "relaxed_in": "r²SCAN", "starting_structure": "a measured one from the Crystallography Open Database"}, "notes_on_the_results": {"notes": ["That share is the inverse of the electronic permittivity, which by perturbation theory in r²SCAN is 9.44, the mean of the principal values 9.08, 9.61 and 9.62.", "Band gap in DD-r²SCANH, with spin–orbit coupling: 2.27 eV, indirect, from a point near k = (0.29, 0, 0) to the zone-boundary point k = (0, 1, 0). The least direct gap is 2.48 eV, at a point near k = (0, 0.5, 0). Without the coupling the band gap is 2.26 eV. The change that the coupling makes was found on a coarser k-mesh. Here k is in the reciprocal axes of the conventional cell."]}, "run_times": {"this_calculation": ["r²SCAN DFPT permittivity and Born charges with their ground state (16 atoms, 80 k-points, 448-point k-mesh for the field's response in a reduced basis): 2.2 min on 16 vCPUs (AMD EPYC).", "r²SCAN-based global hybrid single point with band energies, 2 runs (16 atoms): 45 s (48 k-points, bands at 5 k-points) and 3.2 min (81 k-points, bands at 10 k-points) on 16 vCPUs (AMD EPYC).", "r²SCAN+SOC single point with band energies (16 atoms, 30 k-points, with a search for the band edges over many further k-points): 1.9 min on 16 vCPUs (AMD EPYC).", "r²SCAN-based global hybrid+SOC single point with band energies (16 atoms, 48 k-points, bands at 2 k-points): 2.7 min on 32 vCPUs (AMD EPYC).", "Together these used 3.6 vCPU-hours."]}}